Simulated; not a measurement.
{"formula": "LiAcNI", "space_group": "R3m", "property": "refractive index and optical absorption", "method": {"name": "r²SCAN+rVV10 by independent particles, moved to HSE06's gap, without excitons, local fields, phonons or spin–orbit coupling", "program": "dft", "known_error": "In our tests on 54 crystals with direct gaps over 1.2 eV, it missed the refractive index measured below the gap by 3% on average, while Abbe numbers were about a quarter too high, and absorption near the edge was often only half the measured."}, "notes": ["If p, d or f levels of I form a band edge, spin–orbit coupling mixes them, which can brighten a weak or forbidden transition, though not one that parity forbids, and can shrink the spread between polarisations.", "The onsets share the error of HSE06's gap. In our tests on 150 semiconductors to which it gave 1 to 4 eV, HSE06 missed the measured gap by 0.3 eV on average, and was up to about 1 eV too narrow in ionic ones.", "Coordinates of k are in the reciprocal axes of the conventional cell.", "The remaining notes are on the crystal's structure and ground state.", "The gap in r²SCAN+rVV10 is typically 20 to 30% too narrow, by our tests.", "With spin–orbit coupling a gap in r²SCAN+rVV10 is usually too narrow, so it needn't be nearer the real one than the gap without."], "caution": "Some of these results are doubtful; see the notes after them.", "structure": {"cell": {"a": 4.092, "c": 20.83}, "sites": [["Li", "3a", 0, 0, 0], ["Ac", "3a", 0, 0, 0.4575], ["N", "3a", 0, 0, 0.0904], ["I", "3a", 0, 0, 0.2635]], "relaxed_in": "r²SCAN+rVV10", "starting_structure": "a calculated one from the Alexandria database"}, "values": {"refractive_index_at_long_wavelengths": 2.29, "electronic_permittivity": 5.23, "refractive_index_at_589_nm": 2.42, "refractive_index_at_589_nm_by_polarisation": {"across c": 2.5, "along c": 2.24}, "birefringence_at_long_wavelengths": 0.21, "birefringence_at_589_nm": 0.263, "abbe_number": null, "onset_of_direct_absorption_at_1_per_μm_eV": 3.14, "onset_above_band_gap_eV": 0.68, "onset_of_direct_absorption_at_10_per_μm_eV": 3.52, "direct_absorption_at_589_nm_per_μm": 0, "efficiency_of_an_ideal_solar_cell_0.5_μm_thick_by_direct_absorption_percent": 2.4}, "ground_state": {"method": "r²SCAN+rVV10", "program": "dft", "energy_above_hull_meV_per_atom": 26, "magnetic_order": "none"}, "notes_on_the_results": {"notes": ["Every transition is moved up by 0.64 eV, which makes the least direct gap 3.11 eV, as in HSE06. The band gap in HSE06 is 2.46 eV, and without phonons nothing is absorbed between the two.", "The transition across r²SCAN+rVV10's least direct gap, at the zone-boundary point k = (0.5, 0, 0.5), is weak: its Kane energy 2|p|²/m is 0.21 eV, as a mean over polarisations (0.28 across c and 0.07 along c). The first transition at that point whose mean Kane energy is 1 eV or more lies 1.85 eV higher.", "Some polarisation reaches 1 per μm at 3.13 eV, and at 3.30 eV all of them do, a spread of 0.17 eV. By axis, it is first reached at 3.13 eV across c and 3.30 eV along c.", "Up to 10 eV, the mean ε₂, smoothed by 0.1 eV, has peaks of 6.5 at 4.9 eV, 5.8 at 6.0 eV and 8.5 at 7.8 eV.", "The mean index rises by 0.1176 from 656 to 486 nm, for an Abbe number of 12.1, which doesn't count, since with phonons the crystal would absorb some of that light across its indirect gap.", "Sunlight (AM1.5G) offers 6.7 mA/cm² above the band gap of 2.46 eV, of which a film 500 nm thick on a mirror, with no reflection at its front, absorbs 1.2 by direct transitions. With only the radiative loss of a perfect absorber with that gap, a film's efficiency would be 2.4%. With so indirect a gap a real film also absorbs with a phonon's help, as silicon does, and could be far more efficient.", "Spin–orbit coupling, which is left out, narrows the least direct gap by 0.13 eV, and may move the onsets by as much."]}, "run_times": {"this_property": ["HSE06 single point with band energies (4 atoms, 108 k-points, bands at 2 k-points): 34 s on 16 vCPUs (Intel Xeon).", "r²SCAN+rVV10 single point with independent-particle optics, 2 runs (4 atoms, 196 k-points): 41 s (1 k-point for the optics, 20 empty bands) and 7.6 min (32 empty bands, k·p interpolation between the k-points) on 4 vCPUs (Intel Xeon).", "Together these used 42 vCPU-minutes."]}}